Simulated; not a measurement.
{"formula": "Ca2Co2O5", "space_group": "Pbcm", "property": "band gap", "method": {"name": "HSE06, without phonons or spin–orbit coupling", "program": "dft", "known_error": "In our tests HSE06 and r²SCAN disagreed on which magnets are half-metals, as on Co₂MnSi and Co₂FeSi, and we have no test of one spin's gap against measurement."}, "notes": ["HSE06 exaggerates a metal's splitting of the spins, and can make a half-metal of one that really has no such gap, or no moments.", "The calculation keeps the crystal's symmetry, so it could miss a gap that needs orbitals or charges to order, or atoms to pair.", "The remaining notes are on the crystal's structure and ground state.", "r²SCAN+U can choose the wrong magnetic order, or give one to a crystal that really has none."], "caution": "The crystal's structure or ground state is in some doubt; see the notes after the results.", "structure": {"cell": {"a": 5.236, "b": 10.939, "c": 14.938}, "sites": [["Ca", "8e", 0.0074, 0.2394, 0.108], ["Ca", "8e", 0.4901, 0.0103, 0.1081], ["Co", "4a", 0, 0, 0], ["Co", "4c", 0.5002, 0.25, 0], ["Co", "4d", 0.0447, 0.4704, 0.25], ["Co", "4d", 0.454, 0.7798, 0.25], ["O", "4d", 0.0848, 0.8053, 0.25], ["O", "4d", 0.4135, 0.4445, 0.25], ["O", "8e", 0.0203, 0.0303, 0.1398], ["O", "8e", 0.2475, 0.626, 0.5109], ["O", "8e", 0.2523, 0.1239, 0.5155], ["O", "8e", 0.4873, 0.2195, 0.1396]], "relaxed_in": "r²SCAN+U (U = 2.3 eV on Co)", "starting_structure": "a measured one from the Crystallography Open Database"}, "values": {"band_gap_eV": 0.0, "gap_of_one_spin_eV": 3.64, "sizes_of_the_largest_moments_within_atomic_spheres_μB": {"Co": 2.84, "O": 0.28}}, "ground_state": {"method": "r²SCAN+U", "program": "dft", "energy_above_hull_meV_per_atom": 70, "band_gap_eV": 0.0, "magnetic_order": "ferrimagnetic"}, "notes_on_the_results": {"notes": ["It is a half-metal in HSE06: the majority spin has a gap of 3.64 eV, with the Fermi level about 0.4 eV above the gap's lower edge.", "In r²SCAN+U it is a half-metal too.", "The remaining notes are on the crystal's structure and ground state.", "The crystal comes out as a metal with its U, which suits insulators: a U favours moments, and an order of charges or orbitals that would open a gap can be missed."]}, "run_times": {"this_property": ["HSE06 single point with band energies, 2 runs (72 atoms, 6 k-points, bands at 3 k-points, spin-polarised): 84 s to 1.9 min each on 32 vCPUs (AMD EPYC).", "PBEsol+U single point, 2 runs (72 atoms, 4 k-points, spin-polarised): 22 to 48 s each on 4 vCPUs (Intel Xeon 6975P-C).", "PBEsol+U search for the lowest filling of the orbitals (72 atoms, 4 k-points, spin-polarised, light settings): 12 min on 16 vCPUs (Intel Xeon).", "Together these used 5.0 vCPU-hours."]}}